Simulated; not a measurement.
{"formula": "CaScAlSiO6", "space_group": "C2", "property": "spin–orbit splittings at the band edges", "method": {"name": "r²SCAN with spin–orbit coupling", "program": "dft", "known_error": "In our tests on 11 semiconductors with no atom heavier than tellurium, r²SCAN's split-off energies were typically 5% under the measured ones (in Carrier and Wei, arXiv:cond-mat/0403409), while its gaps are usually too narrow, and its spin splittings have had only one test against measurement (Sakano et al., arXiv:1205.3005)."}, "notes": ["The bands, and so the gap, were made self-consistent with spin–orbit coupling, with no atom moved.", "Coordinates of k are in the reciprocal axes of the conventional cell.", "The remaining notes are on the crystal's structure and ground state.", "The gap in r²SCAN is typically 20 to 30% too narrow, by our tests."], "values": {"r²SCAN_gap_without_the_coupling_eV": 5.35, "r²SCAN_gap_with_the_coupling_eV": 5.34, "valence_top_at": "near k = (0.08, 0, 0.08)", "conduction_bottom_at": "zone-boundary point k = (0, 0, 0.5)", "valence_spin_splitting_meV": 0, "conduction_spin_splitting_meV": 0, "conduction_spin_splitting_coefficient_α_eV_Å": "under 0.05"}, "structure": {"cell": {"a": 9.913, "b": 8.987, "c": 5.466, "beta": 106.07}, "sites": [["Ca", "2a", 0, 0, 0], ["Ca", "2b", 0, 0.3779, 0.5], ["Sc", "2a", 0, 0.5903, 0], ["Sc", "2b", 0, 0.7828, 0.5], ["Al", "4c", 0.2109, 0.094, 0.5172], ["Si", "4c", 0.2071, 0.2777, 0.0146], ["O", "4c", 0.1062, 0.5935, 0.3822], ["O", "4c", 0.121, 0.7755, 0.8963], ["O", "4c", 0.1291, 0.9283, 0.4081], ["O", "4c", 0.1386, 0.4386, 0.9254], ["O", "4c", 0.146, 0.1709, 0.7626], ["O", "4c", 0.1475, 0.2117, 0.2439]], "relaxed_in": "r²SCAN", "starting_structure": "a calculated one from the Alexandria database"}, "ground_state": {"method": "r²SCAN", "program": "dft", "energy_above_hull_meV_per_atom": 12, "magnetic_order": "none"}, "notes_on_the_results": {"notes": ["Without the coupling, neither edge is a threefold level that lies clear of the other bands, so no split-off energy is given.", "Spins at the valence edge: the band's two branches lie within 1 meV of each other. The edge lies 0.126 Å⁻¹ from Γ, where time reversal makes them meet, and 1.5 meV higher than the band there. That is more than the splitting, so the edge has been moved by something else, and no linear coefficient describes it.", "Spins at the conduction edge: the band's two branches lie within 1 meV of each other. Near the zone-boundary point k = (0, 0, 0.5) they have no splitting that is linear in k, or one with a coefficient under 0.05 eV Å. The fit gives about 0.009, which is too small to be resolved here."]}, "run_times": {"this_property": ["r²SCAN+SOC single point with band energies (20 atoms, 45 k-points, with a search for the band edges over many further k-points): 57 s on 16 vCPUs (AMD EPYC)."]}}